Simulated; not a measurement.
{"property": "core-level binding energies and their shifts (XPS)", "surface": "aminated monoclinic HfO₂(001), with 3.8 bridging NH₂ and 3.8 bridging OH per nm²", "species": "H2S (hydrogen sulfide), adsorbed whole. Its S is bonded to 1 Hf of the surface. It donates 1 hydrogen bond.", "structure_from": "r²SCAN+rVV10 in our DFT code relaxed it, after a search with a learned potential. It's the lowest structure found in which the adsorbate stays whole, and its reactions, which may lead lower, weren't searched for. In that functional it lies at -0.53 eV from the clean slab and the free adsorbate.", "series": ["Core levels after adsorption of the hydrides of Si, P, S and Cl on aminated monoclinic HfO₂(001), with 3.8 bridging NH₂ and 3.8 bridging OH per nm², changing the element", "Core levels after adsorption of H2S on monoclinic HfO₂(001), changing how the surface is ended"], "slab": "The slab was cut from the bulk crystal, with 4 trilayers, of which the lowest is held. NH₃ was split on it, at places that were sought with the learned potential PET-MAD and ranked in r²SCAN+rVV10. Its back has the same ending, which is held too. Here its cell has 26 H, 8 N, 64 O, 32 Hf and S in all, on 1.06 nm², which makes 0.95 of the added species per nm². The clean face is metastable, as a rearranged form of a slab of 128 atoms lies about 0.5 eV lower in r²SCAN+rVV10.", "definition": "A binding energy is the energy that takes one electron out of that atom's core shell, with the other electrons relaxed and the nuclei held, as in the main line of an X-ray photoelectron spectrum (XPS). It counts from the clean face's vacuum level, with the substrate's own lines held where they are on the clean face, as spectra are aligned in practice. A measured spectrum counts from the sample's Fermi level, and so lies several eV lower, so it's the distances between the lines here, the substrate's included, that compare with one. A shift is this line less the other, so that a positive one is a higher binding energy. Its initial-state part is the change in the depth of the shell's Kohn–Sham level without a hole, and its final-state part is the rest, which is negative where the hole is better screened. Satellites, multiplets and vibrations are left out.", "method": "Plane-wave PAW DFT in VASP 6.6.1, in r²SCAN, HSE06 and PBEsol, all on that one structure, with a cutoff of 450 eV, real-space projectors, Gaussian smearing of 0.05 eV, the Γ point, and the Coulomb kernel cut off across the vacuum. The PAW files are H, N_GW, O, Hf_sv_GW and S_GW. Each energy is the difference of two self-consistent total energies, with and without the hole (ΔSCF). The hole is spherical and has no spin, and the rest of the core is frozen. The runs have no spin. The electron leaves the slab. Our own classical correction turns the thin slab, with a hole in every cell, into a thick solid with one hole. It treats the hole as a charge in a layered dielectric (after Komsa and Pasquarello, Phys. Rev. Lett. 110, 095505, 2013), whose permittivity is the slab's own answer to a field in r²SCAN. With a hole the bands' fillings are held, with few or no empty bands, so VASP's warnings of too few bands and of their order are expected. The energy is minimised until a step gains under 3 meV, or for at most 16 steps (twice, if those still gain over 30), in PBEsol from the ground state's orbitals, and then in each other functional from the last one's. That aims at the state which grows out of the ground state, though where the hole pulls an empty level down, electrons can drift into it. Charges are Bader's, from critic2, and count the hole's own. They're only a rough guide to a shift, since a hole makes its atom's basin swell, and the border between two atoms of one element moves easily. So a species' gain of Bader electrons overstates what the hole draws from the slab, most of all where its atom is bonded to the surface. A bond here is a distance within about 0.4 Å of the sum of two covalent radii.", "scale": "The calculation gives only differences, so each functional is made to match one measured line of each element, which no shift depends on: S 2p3/2 at 170.2 eV in H2S gas (as given by Jolly, 1980); Hf 4f7/2 at 14.2 eV from the Fermi level in hafnium (as given by the X-Ray Data Booklet), with HSE06 made to match r²SCAN on HfCl4 gas instead; O 1s at 539.9 eV in H2O gas (as given by Ozaki et al., 2016). ", "known_errors": "Our lab check was on OH, water and small molecules on oxides, half of them on TiO₂. r²SCAN missed 14 measured shifts between two lines of one element in one sample by 0.30 eV on average, or 11% of their mean size (HSE06 by 0.31 eV and PBEsol by 0.29 eV), and by 1.1 at most, and had the right sign in 14 of the 14 of 0.2 eV or more. It missed 4 distances between lines of unlike elements by 0.34 eV on average, or 0.16% (HSE06 by 0.26 eV and PBEsol by 0.53 eV), and by 0.5 at most. That met our own marks. It had no case like this one, with such a species on this sort of substrate, so these values' errors may be larger. A transition metal's own line in a compound is less sure: r²SCAN missed 6 measured shifts of Ti, Cr, Fe and Co between gases by 0.45 eV on average, or 18% (HSE06 by 0.30 eV). The scale of Hf is set in a metallic crystal, and carries over to other materials less well. On such scales r²SCAN's binding energies of gases were off from measurements by -0.1 to +0.1 eV for Sn, -1.2 to -0.3 eV for Ti, -1.1 to -0.3 eV for Cr, +0.3 to +0.4 eV for Fe and +0.2 to +0.9 eV for Co (at most 0.3%), and no other element was tested. A distance between such a line and another element's has that error too, and shifts between like compounds should be surer. On the molecules by which we chose the PAW files, r²SCAN's shifts differed on average from those of all-electron PySCF, whose whole core relaxes, by 0.29 eV for S (6%; 6 molecules; 0.05 eV in the final-state part alone), 0.04 eV for Hf (2%; 3 molecules; 0.25 eV in the final-state part alone) and 0.03 eV for O (2%; 8 molecules; 0.05 eV in the final-state part alone). In tests on a few insulators and semiconductors, a line moved by 0.03 eV on average and 0.16 at most with the holes twice as far apart, at the same coverage (21 holes, in PBEsol); by 0.03 eV on average and 0.10 at most with a thicker slab (9 holes, in PBEsol); by 0.01 eV on average and 0.08 at most with a finer k-mesh (15 holes, in PBEsol); by 0.03 eV on average and 0.13 at most with a cutoff of 600 eV and exact projectors (9 holes, in r²SCAN). Between our thin slabs of one compound, the distance of the substrate's own lines from each other varies by up to about 0.4 eV (0.7 in SrTiO₃). No shift of a surface species from a free molecule was checked against measurements, and such a one also has the error of the face's vacuum level. The lines are for this coverage, and include the field of the species in the other cells. In three PBEsol tests outside metals, a quarter of the coverage moved a line by 0.14 to 0.37 eV, or 14 to 27% of the species' change to the vacuum level. A line also depends on its structure: bonds 0.02 Å shorter moved one molecule's Hf 4f by 0.22 eV.", "substrate": {"about": "Its own lines are of a hole on one atom near the clean slab's middle, which is only 5 Å under its outermost atoms, moved by their initial-state shifts to the mean of that element's atoms there.", "binding_energy_eV": {"Hf 4f7/2": {"r²SCAN": 20.8, "HSE06": 20.77, "PBEsol": 20.41}, "O 1s": {"r²SCAN": 534.71, "HSE06": 534.7, "PBEsol": 534.81}}, "standard_deviation_of_those_atoms'_levels_in_r²SCAN_eV": {"Hf": 0.02, "O": 0.16}, "electronic_permittivity_in_the_slab's_middle_in_r²SCAN": 4.3, "change_of_the_vacuum_level_from_the_clean_face's_in_r²SCAN_eV": -0.05}, "lines": [{"line": "S 2p3/2", "atom": "S1", "which_is": "S in H2S, bonded to 2 H, and to Hf of the surface", "atoms_like_it_with_itself": 1, "bond_lengths_ang": {"H": [1.34, 1.37], "surface Hf": [3.07]}, "hydrogen_bonds": ["donated to O, 1.89 Å from the H"], "height_over_the_clean_face's_outermost_heavy_atom_ang": 1.5, "binding_energy_eV": {"r²SCAN": 168.46, "HSE06": 168.51, "PBEsol": 168.37}, "shifts": [{"from": "free H2S's S bonded to 2 H", "eV": {"r²SCAN": -1.74, "HSE06": -1.69, "PBEsol": -1.83}, "initial-state_part_in_r²SCAN_eV": 0.18, "final-state_part_in_r²SCAN_eV": -1.92}], "in_r²SCAN": {"bader_charge_without_and_with_the_hole_e": [-0.11, -0.11], "species'_gain_of_bader_electrons_with_the_hole": 0.22, "correction_for_the_hole's_images_already_included_eV": 3.38}}, {"line": "Hf 4f7/2", "atom": "Hf2", "which_is": "surface Hf bonded to 5 O and N, and to S of the species", "atoms_like_it_with_itself": 1, "bond_lengths_ang": {"O": [1.99, 2.07, 2.08, 2.16, 2.22], "N": [2.21], "species S": [3.07]}, "height_over_the_clean_face's_outermost_heavy_atom_ang": -1.3, "binding_energy_eV": {"r²SCAN": 20.61, "HSE06": 20.58, "PBEsol": 20.23}, "shifts": [{"from": "the substrate's own line", "eV": {"r²SCAN": -0.19, "HSE06": -0.19, "PBEsol": -0.18}, "initial-state_part_in_r²SCAN_eV": -0.31, "final-state_part_in_r²SCAN_eV": 0.12}], "in_r²SCAN": {"bader_charge_without_and_with_the_hole_e": [2.58, 2.69], "correction_for_the_hole's_images_already_included_eV": 3.01}}], "agreement_of_the_functionals": {"shifts_whose_sign_they_agree_on": 2, "shifts_whose_sign_they_disagree_on": 0, "their_mean_span": "0.08 eV, or 8% of the shifts' mean size"}, "clean_face's_top_atoms'_binding_energies_in_r²SCAN_eV": ["Hf bonded to 5 O and N, 1.3 Å deep: 20.60", "Hf bonded to 6 O and N, 1.6 Å deep: 20.81"], "structure": {"about": "In Å, with z along the outward normal. The atoms with lines are numbered, and the rest of the species and the slab's nearest atoms follow.", "cell_ang": [[10.179, 0.0, 0.0], [0.0, 10.368, 0.0], [0.0, 0.0, 24.0]], "atoms": ["S1 0.00 0.00 0.00", "Hf2 -1.16 -0.65 -2.77", "H 1.24 0.26 -0.51", "H -0.19 1.28 0.37", "O 2.49 0.32 -1.93", "O -2.69 0.32 -1.94", "O 0.06 0.93 -3.33", "H 1.34 -0.95 -2.19", "O -1.70 -2.12 -4.14", "H -1.25 2.19 -1.26", "O 0.72 -1.67 -2.45", "N -1.95 -2.28 -1.50", "O -2.19 0.39 -4.44", "H 2.63 -2.00 -0.71", "H -3.77 -0.90 -2.11", "H -2.47 -1.98 -0.68", "H -1.28 -2.97 -1.18", "N -1.92 2.90 -1.54", "Hf 1.86 1.87 -3.11", "H -2.43 3.18 -0.71", "Hf -3.25 1.86 -3.10", "H 2.66 3.23 -0.71", "N 3.16 -2.27 -1.53", "H 3.84 2.22 -1.21", "Hf -3.22 -3.32 -3.09", "Hf -0.62 1.50 -5.35", "O -4.39 -1.63 -2.40", "N 3.17 2.91 -1.53"]}, "run_times": ["the ground state of a slab in VASP, in PBEsol and then r²SCAN and then HSE06, with its answer to a field (131 atoms): 2,051 s on 16 vCPUs (Intel Xeon).", "a core hole of a slab in VASP, in PBEsol and then r²SCAN and then HSE06, 2 runs (131 atoms): 1,308 to 1,548 s each on 16 vCPUs (AMD EPYC)."]}